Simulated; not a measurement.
{"formula": "YPt6Sn", "space_group": "P4/mmm", "property": "relaxed structure and formation energy", "method": {"name": "r²SCAN", "program": "our DFT code", "known_error": "On alloys and other crystals with few anions or none in our tests, it missed measured formation enthalpies by 0.05 eV per atom and volumes by 1.5% on average. Its competing phases and elements may have used any of our builds. Put on one zero, their energies agreed within 0.13 meV per atom in nine of ten, but about one magnetic run in fifty ended in another state."}, "notes": ["A learned potential took the relaxation's first steps, and DFT finished it. No distortion of lower symmetry was looked for, except any that an order of spins or orbitals brings, so the crystal may be unstable against one.", "The values with spin–orbit coupling rest on a further run, with no atom moved. All the others leave it out. In our tests on six compounds, our DFT code and VASP differed by 0.01 eV per atom on average in the coupling's effect on the formation energy.", "The hull is built from a list of measured and predicted phases of these elements, in the same method. Most of those were relaxed by a learned potential and then loosely by DFT, which in a few left the potential's cell as it was.", "In our tests the cohesive energies of 22 transition metals missed by 0.4 eV per atom on average, and a compound carries its elements' errors in proportion.", "The states at the Fermi level are averaged over about 0.1 eV.", "A label such as Pt1 counts that element's sites, in the structure's order.", "The formation energy is relative to hcp Y (ferromagnetic in r²SCAN, unlike the real metal; the moments lower that metal by about 40 meV per Y atom), fcc Pt and grey Sn.", "Our list of phases has no other structure of this formula, so none was compared.", "r²SCAN puts grey tin, the reference for Sn, about 0.1 eV per atom too far below white tin, the metal (against the real difference in Mehl et al., arXiv:2010.07168). So a metal's formation energy can be about 0.1 eV too high for each Sn atom, as our fit to measured intermetallics also finds, with a wide scatter. That changes its energy above the hull only where elemental Sn is a competing phase."], "values": {"formation_energy_eV_per_atom": -0.724, "energy_above_hull_meV_per_atom": 1, "cohesive_energy_eV_per_atom": 5.91, "band_gap_eV": 0.0, "states_at_fermi_level_per_eV_per_atom": 0.52, "unenhanced_sommerfeld_coefficient_mJ_per_K2_per_mol_of_atoms": 1.23, "density_g_per_cm3": 17.08, "volume_Å3_per_atom": 16.75, "magnetic_order": "none", "formation_energy_with_spin_orbit_eV_per_atom": -0.681, "band_gap_with_spin_orbit_eV": 0.0, "states_at_fermi_level_with_spin_orbit_per_eV_per_atom": 0.5, "dimensions_of_bonding": 3, "is_polar": false, "nearest_neighbours_Å": {"Pt–Pt": 2.83, "Pt–Sn": 2.83, "Y–Pt": 2.88}, "neighbours": {"Y": "12 Pt (4 at 2.88 and 8 at 2.90 Å) [cuboctahedron]", "Pt1": "4 Y at 2.88 Å and 8 Pt at 2.90 Å [cuboctahedron]", "Pt2": "8 Pt at 2.83 Å and 4 Sn at 2.88 Å [cuboctahedron]", "Pt3": "8 Pt (2 at 2.83, 4 at 2.88 and 2 at 2.90 Å), 2 Sn at 2.83 Å and 2 Y at 2.90 Å [cuboctahedron]", "Sn": "12 Pt (8 at 2.83 and 4 at 2.88 Å) [cuboctahedron]"}, "lowest_mixture_of_other_formulas": [{"formula": "Y4Pt15Sn", "space_group": "P4/mmm", "share_of_atoms": 0.625, "formation_energy_eV_per_atom": -0.924, "structure_is_by_analogy": true}, {"formula": "Pt3Sn", "space_group": "Pm-3m", "share_of_atoms": 0.375, "formation_energy_eV_per_atom": -0.393, "structure_is_from": "the Materials Project"}], "energy_above_that_mixture_meV_per_atom": 1}, "structure": {"cell": {"a": 4.069, "c": 8.093}, "sites": [["Y", "1a", 0, 0, 0], ["Pt", "1c", 0.5, 0.5, 0], ["Pt", "1d", 0.5, 0.5, 0.5], ["Pt", "4i", 0, 0.5, 0.2561], ["Sn", "1b", 0, 0, 0.5]], "relaxed_in": "r²SCAN", "before_relaxation": {"source": "a calculated one from the Alexandria database", "space_group": "P4/mmm", "cell": {"a": 4.099, "c": 8.167}, "sites": [["Y", "1a", 0, 0, 0], ["Pt", "1c", 0.5, 0.5, 0], ["Pt", "1d", 0.5, 0.5, 0.5], ["Pt", "4i", 0, 0.5, 0.2555], ["Sn", "1b", 0, 0, 0.5]]}}, "notes_on_the_results": {"notes": ["The relaxed crystal is itself among the listed phases, one from Alexandria.", "No lower state came from starting with parallel spins."]}, "run_times": {"relaxation_and_ground_state": ["The learned potential PET-MAD, first guess at the structure, which DFT may not use (8 atoms): 20 s on 4 vCPUs (Intel Xeon).", "Our DFT code, r²SCAN single point, 5 runs (8 atoms): from 8 s (216 k-points, light settings) to 14 s (648 k-points) on 4 vCPUs (AMD EPYC), summing to 55 s.", "Our DFT code, r²SCAN relaxation (8 atoms, 294 k-points, 5 steps): 18 s on 4 vCPUs (AMD EPYC).", "Our DFT code, r²SCAN single point with band energies (8 atoms, 384 k-points, bands at 160 k-points): 15 s on 4 vCPUs (AMD EPYC).", "Our DFT code, r²SCAN single point with density of states (8 atoms, 128 k-points, 1,024-point k-mesh for the density of states): 12 s on 4 vCPUs (AMD EPYC).", "Our DFT code, r²SCAN+SOC single point with density of states (8 atoms, 128 k-points, 1,024-point k-mesh for the density of states): 15 s on 16 vCPUs (AMD EPYC).", "Together these used 12 vCPU-minutes."]}}